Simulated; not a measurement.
{"formula": "CsCu(SO4)2", "space_group": "P-1", "property": "Bader charges", "method": {"name": "r²SCAN, with Bader's analysis of the density", "program": "our DFT code", "known_error": "In our tests on over 100 crystals, our DFT code's and VASP's mean charges of an element differed by 0.01 e in the median, and by about 0.3 e at most, in perchlorates, where our DFT code's match a calculation with all the electrons."}, "notes": ["Sites are numbered by element in the order of the structure's list, and are given only where an element's atoms differ by 0.05 e or more.", "A Bader charge is not an oxidation state: in a salt it's usually smaller, and in an alloy it also counts how the atoms share the space.", "Our own script averages the atoms' charges, and gives any maximum of the density on a bond between two like atoms of a non-metal or metalloid to those atoms.", "The remaining notes are on the crystal's structure and ground state.", "In our tests on oxides and fluorides of Cu or Ag that is beyond divalent, the gap in r²SCAN was typically 45 to 65% narrower than HSE06's, which may itself be too wide."], "caution": "The crystal's structure or ground state is in some doubt; see the notes after the results.", "structure": {"cell": {"a": 4.334, "b": 5.15, "c": 9.213, "alpha": 70.51, "beta": 84.83, "gamma": 69.44}, "sites": [["Cs", "1a", 0, 0, 0], ["Cu", "1g", 0, 0.5, 0.5], ["S", "2i", 0.4067, 0.6623, 0.6931], ["O", "2i", 0.1976, 0.7162, 0.5567], ["O", "2i", 0.2465, 0.5384, 0.3239], ["O", "2i", 0.3027, 0.4999, 0.8386], ["O", "2i", 0.5968, 0.0508, 0.3155]], "relaxed_in": "r²SCAN", "starting_structure": "a calculated one from the Alexandria database"}, "values": {"mean_charges_e": {"Cs": 0.93, "Cu": 1.4, "S": 4.05, "O": -1.31}, "charges_of_unlike_sites_e": {"O1": -1.24, "O2": -1.24, "O3": -1.38, "O4": -1.36}, "mean_basin_volumes_Å3": {"Cs": 36.4, "Cu": 9.7, "S": 3.7, "O": 15.8}}, "ground_state": {"method": "r²SCAN", "program": "our DFT code", "energy_above_hull_meV_per_atom": 30, "magnetic_order": "none"}, "notes_on_the_results": {"notes": ["The remaining notes are on the crystal's structure and ground state.", "The crystal's relaxation moved far from the starting structure."]}, "run_times": {"this_property": ["Our DFT code, r²SCAN single point with Bader charges (12 atoms, 224 k-points): 20 s on 16 vCPUs (Intel Xeon)."]}}